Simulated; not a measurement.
{"series": "Permittivity and gap: perovskite BaTiO₃, as a (111) film under biaxial strain", "what_changes": "the strain", "about": "These values are gathered from the members' own records, and the series may have further members that aren't given here. A pair of members is compared in the methods that have both. The methods disagree on it if two put it in opposite orders, each by more than any stated margin, and it's otherwise too close to tell if one is within that margin. Signs are counted likewise. A percentage is null where the mean size is within the margin. Agreement between methods doesn't show that they're right.", "quantities": [{"quantity": "1000 over the static permittivity normal to the film", "methods_and_checks": ["DFT in VASP at 0 K, in small ordered cells, from structures that the learned potential PET-MAD proposed. Each functional has its own relaxations. A ferroelectric cell's permittivity is that of one frozen domain. So a dopant or strain that makes it more polar can lower it here, and yet raise it at room temperature, by bringing the Curie point nearer. No such permittivity has a check against measurements. Of the checks against measurements that bear on such cells, r²SCAN+rVV10 passed 2 and missed 3, as the members' records say."], "members": [{"member": "−2%", "note": "By formal charges, its ions' shifts give a polarisation in µC/cm² of 19.6 in r²SCAN+rVV10, 18.8 in PBEsol and 11.8 in the LDA. Its own record lists a doubt.", "r²SCAN+rVV10": 22.5, "PBEsol": 18.1, "LDA": 7.4}, {"member": "0%", "note": "By formal charges, its ions' shifts give a polarisation in µC/cm² of 23.2 in r²SCAN+rVV10, 22.6 in PBEsol and 17.6 in the LDA. Its own record lists a doubt.", "r²SCAN+rVV10": 17.0, "PBEsol": 15.0, "LDA": 9.5}, {"member": "+2%", "note": "By formal charges, its ions' shifts give a polarisation in µC/cm² of 29.4 in r²SCAN+rVV10, 29.1 in PBEsol and 25 in the LDA. Its own record lists a doubt.", "r²SCAN+rVV10": 29.1, "PBEsol": 26.3, "LDA": 21.0}], "agreement": {"margin": 0.4, "all methods": {"on_each_member's_sign": {"agree": 3, "disagree": 0}, "on_each_pair's_order": {"agree": 2, "disagree": 1}}, "PBEsol against r²SCAN+rVV10": {"on_each_member's_sign": {"agree": 3, "disagree": 0}, "on_each_pair's_order": {"agree": 3, "disagree": 0}, "mean_difference": -3.07, "mean_absolute_difference_as_percent_of_the_mean_size": 13.4, "mean_absolute_difference_in_changes_between_members_as_percent_of_their_mean_size": 19.8}, "LDA against r²SCAN+rVV10": {"on_each_member's_sign": {"agree": 3, "disagree": 0}, "on_each_pair's_order": {"agree": 2, "disagree": 1}, "mean_difference": -10.2, "mean_absolute_difference_as_percent_of_the_mean_size": 44.8, "mean_absolute_difference_in_changes_between_members_as_percent_of_their_mean_size": 62.8}}}, {"quantity": "1000 over the mean static permittivity", "methods_and_checks": ["DFT in VASP at 0 K, in small ordered cells, from structures that the learned potential PET-MAD proposed. Each functional has its own relaxations. A ferroelectric cell's permittivity is that of one frozen domain. So a dopant or strain that makes it more polar can lower it here, and yet raise it at room temperature, by bringing the Curie point nearer. No such permittivity has a check against measurements. Of the checks against measurements that bear on such cells, r²SCAN+rVV10 passed 2 and missed 3, as the members' records say."], "members": [{"member": "−2%", "note": "By formal charges, its ions' shifts give a polarisation in µC/cm² of 19.6 in r²SCAN+rVV10, 18.8 in PBEsol and 11.8 in the LDA. Its own record lists a doubt.", "r²SCAN+rVV10": 15.9, "PBEsol": 13.5, "LDA": 6.4}, {"member": "0%", "note": "By formal charges, its ions' shifts give a polarisation in µC/cm² of 23.2 in r²SCAN+rVV10, 22.6 in PBEsol and 17.6 in the LDA. Its own record lists a doubt.", "r²SCAN+rVV10": 19.8, "PBEsol": 17.3, "LDA": 11.0}, {"member": "+2%", "note": "By formal charges, its ions' shifts give a polarisation in µC/cm² of 29.4 in r²SCAN+rVV10, 29.1 in PBEsol and 25 in the LDA. Its own record lists a doubt.", "r²SCAN+rVV10": 30.0, "PBEsol": 26.7, "LDA": 20.7}], "agreement": {"margin": 0.4, "all methods": {"on_each_member's_sign": {"agree": 3, "disagree": 0}, "on_each_pair's_order": {"agree": 3, "disagree": 0}}, "PBEsol against r²SCAN+rVV10": {"on_each_member's_sign": {"agree": 3, "disagree": 0}, "on_each_pair's_order": {"agree": 3, "disagree": 0}, "mean_difference": -2.73, "mean_absolute_difference_as_percent_of_the_mean_size": 12.5, "mean_absolute_difference_in_changes_between_members_as_percent_of_their_mean_size": 6.4}, "LDA against r²SCAN+rVV10": {"on_each_member's_sign": {"agree": 3, "disagree": 0}, "on_each_pair's_order": {"agree": 3, "disagree": 0}, "mean_difference": -9.2, "mean_absolute_difference_as_percent_of_the_mean_size": 42.0, "mean_absolute_difference_in_changes_between_members_as_percent_of_their_mean_size": 5.0}}}, {"quantity": "the permittivity between fields of ±1 MV/cm normal to the film", "methods_and_checks": ["DFT in VASP at 0 K, in small ordered cells, from structures that the learned potential PET-MAD proposed. Each functional has its own relaxations. Of the checks against measurements that bear on such cells, r²SCAN+rVV10 passed none and missed 1, as the members' records say."], "members": [{"member": "−2%", "note": "The field switches it in the LDA. Its own record lists a doubt.", "r²SCAN+rVV10": 45.6, "PBEsol": 58.2, "LDA": 320.0}, {"member": "0%", "note": "The field switches it in the LDA. Its own record lists a doubt.", "r²SCAN+rVV10": 62.2, "PBEsol": 73.4, "LDA": 202.0}, {"member": "+2%", "note": "Its own record lists a doubt.", "r²SCAN+rVV10": 34.5, "PBEsol": 38.0, "LDA": 48.4}], "agreement": {"margin": 1.9, "all methods": {"on_each_member's_sign": {"agree": 3, "disagree": 0}, "on_each_pair's_order": {"agree": 2, "disagree": 1}}, "PBEsol against r²SCAN+rVV10": {"on_each_member's_sign": {"agree": 3, "disagree": 0}, "on_each_pair's_order": {"agree": 3, "disagree": 0}, "mean_difference": 9.1, "mean_absolute_difference_as_percent_of_the_mean_size": 19.2, "mean_absolute_difference_in_changes_between_members_as_percent_of_their_mean_size": 32.9}, "LDA against r²SCAN+rVV10": {"on_each_member's_sign": {"agree": 3, "disagree": 0}, "on_each_pair's_order": {"agree": 2, "disagree": 1}, "mean_difference": 143.0, "mean_absolute_difference_as_percent_of_the_mean_size": 300.8, "mean_absolute_difference_in_changes_between_members_as_percent_of_their_mean_size": 940.4}}}, {"quantity": "the gap, in eV", "methods_and_checks": ["DFT in VASP at 0 K, in small ordered cells, from structures that the learned potential PET-MAD proposed. Each functional has its own relaxations, but for the hybrids and any G₀W₀, which are on the r²SCAN+rVV10 structures. Of the checks against measurements that bear on such cells, HSE06 passed 1 and missed none, as the members' records say."], "members": [{"member": "−2%", "note": "Its own record lists a doubt.", "r²SCAN+rVV10": 2.59, "PBEsol": 2.15, "LDA": 1.93, "HSE06": 3.69, "dielectric-dependent hybrid": 3.64}, {"member": "0%", "note": "Its own record lists a doubt.", "r²SCAN+rVV10": 2.72, "PBEsol": 2.29, "LDA": 2.12, "HSE06": 3.83, "dielectric-dependent hybrid": 3.84}, {"member": "+2%", "note": "Its own record lists a doubt.", "r²SCAN+rVV10": 2.93, "PBEsol": 2.5, "LDA": 2.29, "HSE06": 4.05, "dielectric-dependent hybrid": 4.15}], "agreement": {"margin": 0.02, "all methods": {"on_each_member's_sign": {"agree": 3, "disagree": 0}, "on_each_pair's_order": {"agree": 3, "disagree": 0}}, "PBEsol against r²SCAN+rVV10": {"on_each_member's_sign": {"agree": 3, "disagree": 0}, "on_each_pair's_order": {"agree": 3, "disagree": 0}, "mean_difference": -0.433, "mean_absolute_difference_as_percent_of_the_mean_size": 15.8, "mean_absolute_difference_in_changes_between_members_as_percent_of_their_mean_size": 2.9}, "LDA against r²SCAN+rVV10": {"on_each_member's_sign": {"agree": 3, "disagree": 0}, "on_each_pair's_order": {"agree": 3, "disagree": 0}, "mean_difference": -0.633, "mean_absolute_difference_as_percent_of_the_mean_size": 23.1, "mean_absolute_difference_in_changes_between_members_as_percent_of_their_mean_size": 17.6}, "HSE06 against r²SCAN+rVV10": {"on_each_member's_sign": {"agree": 3, "disagree": 0}, "on_each_pair's_order": {"agree": 3, "disagree": 0}, "mean_difference": 1.11, "mean_absolute_difference_as_percent_of_the_mean_size": 40.4, "mean_absolute_difference_in_changes_between_members_as_percent_of_their_mean_size": 5.9}, "dielectric-dependent hybrid against r²SCAN+rVV10": {"on_each_member's_sign": {"agree": 3, "disagree": 0}, "on_each_pair's_order": {"agree": 3, "disagree": 0}, "mean_difference": 1.13, "mean_absolute_difference_as_percent_of_the_mean_size": 41.1, "mean_absolute_difference_in_changes_between_members_as_percent_of_their_mean_size": 50.0}}}]}